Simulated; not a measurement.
{"formula": "YIrB4", "space_group": "Pbam", "property": "optical response and colour of a metal", "method": {"name": "r²SCAN", "program": "dft", "known_error": "In our tests on 21 metals, its reflectance near 633 nm missed the measured one by 4 percentage points in the median, but by 19 to 28 in copper, TiN and AuAl₂, and in an earlier test by 38 in VN."}, "notes": ["The spectrum is that of independent particles, without local fields or spin–orbit coupling. The free electrons' damping isn't calculated, but taken as 0.1 eV. The transitions between bands are smeared by 0.1 eV, and their lifetimes, which would smooth peaks and dips, are left out.", "A reflectance is a flat surface's at normal incidence, and the colour is that of its mirror reflection in daylight. They and ε are means over polarisations. The film is free-standing and has that mean ε, and the sunlight is AM1.5G. The sphere is far smaller than the wavelength, and a value for a range is a mean over photon energy. The dip is the lowest clear local minimum from 390 to 750 nm, and its place is only rough.", "The lowest plasmon is taken as the first energy at which ε₁ rises through zero with an ε₂ under 2, or under 5 if that zero is sharp. The strongest peak of energy loss can lie far higher. Over 8 eV ε₁ often grazes zero, so the plasmon can be many eV wide, and another zero could have counted. Its energy hasn't been tested against measurement."], "structure": {"cell": {"a": 5.964, "b": 11.581, "c": 3.563}, "sites": [["Y", "4g", 0.1316, 0.1487, 0], ["Ir", "4g", 0.1447, 0.4032, 0], ["B", "4h", 0.0243, 0.6916, 0.5], ["B", "4h", 0.1121, 0.5463, 0.5], ["B", "4h", 0.137, 0.9694, 0.5], ["B", "4h", 0.2094, 0.8126, 0.5]], "relaxed_in": "r²SCAN", "starting_structure": "a calculated one from the Alexandria database"}, "values": {"unscreened_plasma_energy_of_free_electrons_eV": 3.17, "least_unscreened_plasma_energy_over_polarisations_eV": 2.4, "polarisation_of_plasmon_and_onset": "along b", "lowest_plasmon_eV": 20.81, "interband_onset_eV": null, "reflectance_percent": {"450 nm": 40, "550 nm": 37, "633 nm": 37, "650 nm": 37}, "permittivity_at_633_nm": {"ε1": 8.1, "ε2": 9.5}, "dip_in_reflectance": {"wavelength_nm": 670, "reflectance_percent": 37}, "interband_ε2": {"0.5 eV": 25, "0.75 eV": 23, "1 eV": 15, "1.25 eV": 16, "1.5 eV": 14, "2 eV": 9.3, "3 eV": 14, "5 eV": 11}, "colour_CIELAB": {"L*": 67, "a*": 1, "b*": -3, "C*": 3}, "sunlight_absorbed_by_an_opaque_piece_percent": 56, "daylight_through_a_10_nm_film_percent": 39, "width_of_hyperbolic_range_eV": 0.0, "absorption_of_a_small_sphere_in_water_um2_per_um3": {"400 to 700 nm": 11, "700 to 1350 nm": 7.3}, "mean_interband_ε2_from_800_to_2500_nm": 19}, "ground_state": {"method": "r²SCAN", "program": "dft", "energy_above_hull_meV_per_atom": 53, "magnetic_order": "none"}, "notes_on_the_results": {"notes": ["The free electrons' plasma energy is 3.17 eV (3.5 along a, 3.5 along b and 2.4 along c). The plasmon is given for light polarised along b, where the crystal conducts best. That polarisation's ε₁ first rises through zero at 1.07 eV, but with an ε₂ of 15 that is too damped to count as a plasmon. The lowest zero that is sharp, or has little loss, is the plasmon at 20.81 eV.", "Up to 8 eV, the mean ε₂ of the transitions between bands has a local peak of 14 at 3.0 eV. For light polarised along b, the ε₂ of the transitions between bands is already over 1 at 0.3 eV, the lowest energy that is looked at, so no onset is given. A clear window, in which it stays under 1 just above the plasmon, is looked for only where the plasmon lies under 5 eV.", "At 633 nm, depending on the polarisation, it reflects 35% along a, 37% along b and 38% along c, a contrast of 3 points.", "The absorption of a small sphere of it in water has no strong, clear peak between 0.5 and 5 eV, but rises to 36 μm² per μm³ by 5 eV. The sphere's plasmon needs ε₁ near −3.5 and a small ε₂.", "From 5.28 eV to 8 eV, the highest that is looked at, ε₁ is negative for one polarisation and positive for another, and that is the widest of several such stretches. But to count as hyperbolic it has to be larger in size than ε₂ in both, and no such range is 0.05 eV wide. Within that stretch it comes nearest at 5.64 eV, where ε is 1.7 + 7.9i along a, 1.9 + 8.2i along b and −1.9 + 11i along c.", "The remaining notes are on the crystal's structure and ground state.", "The crystal lies 53 meV per atom above another structure of this formula, one built by analogy with a form of YNiB₄, in space group I4/mmm."]}, "run_times": {"this_property": ["r²SCAN single point with independent-particle optics (24 atoms, 240 k-points, 120-point k-mesh for the optics, 205 bands, k·p interpolation between the k-points): 54 s on 16 vCPUs (AMD EPYC)."]}}